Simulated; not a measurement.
{"formula": "Cs2SrBr4", "space_group": "Cmce", "property": "relaxed structure and formation energy", "method": {"name": "r²SCAN+rVV10", "program": "dft"}, "notes": ["The hull is built from a list of measured and predicted phases of these elements, in the same method. Most of those were relaxed by a learned potential and then loosely by DFT, which in a few left the potential's cell as it was.", "A label such as Br1 counts that element's sites, in the structure's order.", "The formation energy is relative to bcc Cs, fcc Sr (ferromagnetic in r²SCAN+rVV10, unlike the real metal; the moments lower that metal by about 8 meV per Sr atom) and solid Br₂.", "The gap of a halide in r²SCAN+rVV10 is typically 25 to 35% too narrow, by our tests."], "values": {"formation_energy_eV_per_atom": -2.193, "energy_above_hull_meV_per_atom": 39, "cohesive_energy_eV_per_atom": 3.54, "band_gap_eV": 4.93, "gap_is_direct": false, "least_direct_gap_eV": 4.94, "density_g_per_cm3": 3.64, "volume_Å3_per_atom": 43.92, "magnetic_order": "none", "dimensions_of_bonding": 3, "is_polar": false, "nearest_neighbours_Å": {"Sr–Br": 2.97, "Cs–Br": 3.52}, "neighbours": {"Cs": "8 Br at 3.52 to 4.04 Å", "Sr": "6 Br (4 at 2.97 and 2 at 2.99 Å) [SrBr₆ octahedron, angles 85 to 95°]", "Br1": "2 Sr at 2.97 Å (166° apart) and 4 Cs (2 at 3.78 and 2 at 3.96 Å)", "Br2": "1 Sr at 2.99 Å and 4 Cs (1 at 3.52, 1 at 3.61 and 2 at 4.04 Å)"}, "lowest_mixture_of_other_formulas": [{"formula": "CsSr2Br5", "space_group": "P2_1/c", "share_of_atoms": 0.571, "formation_energy_eV_per_atom": -2.363, "structure_is_by_analogy": true}, {"formula": "CsBr", "space_group": "Pm-3m", "share_of_atoms": 0.429, "formation_energy_eV_per_atom": -2.06, "structure_is_from": "the Materials Project"}], "energy_above_that_mixture_meV_per_atom": 39}, "structure": {"cell": {"a": 8.008, "b": 17.73, "c": 8.661}, "sites": [["Cs", "8f", 0, 0.1396, 0.4715], ["Sr", "4a", 0, 0, 0], ["Br", "8e", 0.25, 0.4799, 0.25], ["Br", "8f", 0, 0.1665, 0.0578]], "relaxed_in": "r²SCAN+rVV10", "before_relaxation": {"source": "a calculated one from the Alexandria database", "space_group": "Pbca", "cell": {"a": 8.438, "b": 8.528, "c": 18.362}, "sites": [["Cs", "8c", 0.0103, 0.0465, 0.353], ["Sr", "4a", 0, 0, 0], ["Br", "8c", 0.0622, 0.0206, 0.8376], ["Br", "8c", 0.2142, 0.2153, 0.5234]]}}, "notes_on_the_results": {"notes": ["DFT reaches this structure both by itself and after a learned potential has taken the relaxation's first steps. No distortion of lower symmetry was looked for, except any that an order of spins or orbitals brings, so the crystal may be unstable against one.", "The crystal's relaxation began in space group Pbca with 28 atoms in the primitive cell, and ended within 0.03 Å of the higher symmetry of space group Cmce.", "Through its 6 Br, Sr shares corners with 4 Sr (Sr–Br–Sr 166°). That count leaves out Cs.", "Another structure of this formula, one from Alexandria in space group Pbam, lies 10 meV per atom below the crystal. That structure has a formation energy of −2.203 eV per atom and 42.2 Å³ per atom, and is listed with 14 atoms in its primitive cell. On its own mesh of k-points, that structure's gap is 4.8 eV in r²SCAN+rVV10.", "No moments survive from a start with parallel spins.", "The band gap is indirect, from a point near k = (0.27, 0.94, 0.43) to Γ. The least direct gap lies at Γ. Here k is in the reciprocal axes of the conventional cell."], "on_the_method": {"known_error": "On compounds with a large volume per atom in our tests, it missed measured formation enthalpies by 0.06 eV per atom and volumes by 1.7% on average. Its competing phases and elements may have used any of our builds. Put on one zero, their energies agreed within 0.13 meV per atom in nine of ten, but about one magnetic run in fifty ended in another state."}}, "run_times": {"relaxation_and_ground_state": ["The learned potential PET-MAD, first guess at the structure, which DFT may not use (28 atoms): 19 s on 4 vCPUs (AMD EPYC).", "r²SCAN+rVV10 single point, 2 runs (28 atoms, 8 k-points, spin-polarised): 19 to 24 s each on 16 vCPUs (Intel Xeon).", "r²SCAN+rVV10 single point (14 atoms, 3×3×3 k-mesh, spin-polarised): 22 s on 4 vCPUs (Intel Xeon).", "r²SCAN+rVV10 relaxation, 6 runs: from 11 s (14 atoms, 3×3×3 k-mesh, 2 steps) to 35 s (28 atoms, 8 k-points, 6 steps) on 16 vCPUs (Intel Xeon), summing to 2.2 min.", "r²SCAN+rVV10 single point with band energies, 3 runs (14 atoms, 3×3×3 k-mesh): from 6 s (bands at 15 k-points) to 15 s (bands at 47 k-points) on 16 vCPUs (Intel Xeon), summing to 29 s.", "Together these used 57 vCPU-minutes."]}}